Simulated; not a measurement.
{"formula": "SrO2", "space_group": "I4/mmm", "property": "relaxed structure and ground state", "method": {"name": "r²SCAN+rVV10", "program": "dft", "in_general": "The crystal is relaxed with density functional theory in a plane-wave PAW code, using r²SCAN+rVV10, with spin. That is r²SCAN, a meta-GGA functional, with the nonlocal rVV10 term for dispersion forces. DFT starts from a learned potential's guess (PET-MAD or PET-OMat) where that lies near the starting structure, and from the starting structure too where the guess goes far. A few collinear magnetic orders are tried wherever a moment survives, and the relaxation keeps the starting symmetry unless such an order lowers it. All this is at 0 K, for perfectly ordered crystals, without zero-point energy, spin–orbit coupling or a Hubbard U."}, "structure": {"cell": {"a": 3.524, "c": 6.626}, "sites": [["Sr", "2a", 0, 0, 0], ["O", "4e", 0, 0, 0.3878]], "relaxed_in": "r²SCAN+rVV10", "starting_structure": "a measured one from the Crystallography Open Database", "before_relaxation": {"space_group": "I4/mmm", "cell": {"a": 3.55, "c": 6.55}, "sites": [["Sr", "2a", 0, 0, 0], ["O", "4e", 0, 0, 0.397]]}}, "values": {"volume_Å3_per_atom": 13.71, "density_g_per_cm3": 4.83, "formation_energy_eV_per_atom": -2.164, "cohesive_energy_eV_per_atom": 4.71, "band_gap_eV": 3.41, "least_direct_gap_eV": 3.41, "magnetic_order": "none"}, "measured": ["Measured at an unlisted temperature: a = 3.550 Å and c = 6.550 Å (Zeitschrift für Kristallographie 92, 344, 1935; COD 1010114). Cells that old were often given in kX units, and so may be 0.2% too short. The relaxed volume is 0.3% smaller. In the measured cell, the relaxed fractional coordinates put every atom within 0.06 Å of its measured place."], "notes_on_the_results": {"notes": ["Relaxed SrO₂: space group I4/mmm, 3 atoms in the primitive cell, 13.71 Å³ per atom, 4.83 g/cm³", "Neighbours: Sr has 10 O (2 at 2.57 and 8 at 2.60 Å). O has 1 O at 1.49 Å and 5 Sr (1 at 2.57 and 4 at 2.60 Å). The shortest Sr–Sr distance is 3.52 Å.", "Formation energy: −2.164 eV per atom, from fcc Sr (space group Fm-3m, ferromagnetic in r²SCAN+rVV10, unlike the real metal; the moments lower it by about 8 meV per atom) and O₂ molecules.", "Magnetism: no moments survive from a start with parallel spins.", "Band gap (r²SCAN+rVV10): 3.41 eV, direct, at the zone-boundary point k = (0, 0, 1). Here k is in the reciprocal axes of the conventional cell."]}, "run_times": {"this_calculation": ["r²SCAN+rVV10 single point, 2 runs (3 atoms): 5 s (200 k-points, spin-polarised) and 5 s (972 k-points) on 4 vCPUs (AMD EPYC).", "r²SCAN+rVV10 relaxation (3 atoms, 200 k-points, 6 steps): 5 s on 4 vCPUs (Intel Xeon).", "r²SCAN+rVV10 single point with band energies, 2 runs (3 atoms, 200 k-points): 3 s (bands at 3 k-points) and 5 s (bands at 163 k-points) on 4 vCPUs (AMD EPYC).", "Together these used 92 vCPU-seconds."]}}